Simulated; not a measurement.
{"formula": "BN", "space_group": "P6_3/mmc", "property": "point defect", "of": {"defect": "interstitial N"}, "method": {"name": "r²SCAN+rVV10 supercell at one k-point, searched from several starting structures in PBEsol, corrected for its size, and set against HSE06's band edges", "program": "VASP 6.6.1, with our DFT code for the band edges and the permittivity, and pydefect 0.10.1 for the correction", "known_error": "This sort of defect wasn't checked systematically, but donors' levels deeper than 0.1 eV were 0.4 eV from measured ones on average, and anion vacancies' 0.6 eV; formation energies were 0.5 eV off for Schottky and Frenkel pairs, nearly all in halides, and a like calculation of neutral oxygen vacancies was 0.8 eV off."}, "notes": ["Charges from −1 to −3 were calculated, in a supercell of 80 atoms whose images lie 9.6 Å apart. There, at one mean-value k-point, away from Γ, VASP relaxed six defect structures with PBEsol, and then, with r²SCAN+rVV10, the best at each charge that the defect held. A relaxation stops, often at its first step in the second functional, once it is predicted to gain under 4 meV more in the first or 8 meV in the second, and that gain is counted. One that runs out of steps may have up to 50 meV left. The size correction (after Kumagai and Oba) uses a static permittivity of 2.6 to 6.0 by axis.", "Only the nearest neighbours are listed, so longer bonds may be left out.", "The remaining notes are on the crystal's structure and ground state.", "The gap in r²SCAN+rVV10 is typically 20 to 30% too narrow, by our tests."], "caution": "Some of these results are doubtful; see the notes after them.", "structure": {"cell": {"a": 2.499, "c": 7.006}, "sites": [["B", "2c", "1/3", "2/3", 0.25], ["N", "2b", 0, 0, 0.25]], "relaxed_in": "r²SCAN+rVV10", "starting_structure": "a calculated one from the Materials Project"}, "values": {"stable_charges": null, "transition_levels": null, "formation_energy_with_fermi_level_at_valence_band_top_eV": null, "formation_energy_with_fermi_level_in_mid_gap_eV": null}, "ground_state": {"method": "r²SCAN+rVV10", "program": "our DFT code", "energy_above_hull_meV_per_atom": 14, "magnetic_order": "none"}, "notes_on_the_results": {"notes": ["The band edges are HSE06's, by our DFT code, 4.8 eV apart. Aligned by the mean electrostatic potential, HSE06's valence-band top lies 0.51 eV below r²SCAN+rVV10's, and its conduction-band bottom 0.26 eV above r²SCAN+rVV10's, whose gap is 3.99 eV with the supercell's settings. Unless it is said below, a deep level stays put while those edges move, so its depth changes by that edge's shift.", "The defect's levels aren't settled, since at a charge of −1 and −2 the whole cell rearranged. Started from the same rearrangement, the perfect supercell falls by 0.60 eV in PBEsol, so at the search's rough settings the crystal itself isn't stable.", "The study goes on without counting those runs of the defect, so none of the numbers below is settled. That leaves no calculated state at a charge of −1 and −2, though one there may be stable. It may lie far lower, so any formation energy below may be far too high, and any charge beyond those that were calculated is a guess. As the Fermi level rises through the gap, the defect's charge goes from 0 to −1, then −2, then −3. (0/−1) isn't settled: at a charge of 0, a further hole may well be held like the one before it, but this method can't show by how much. (−1/−2) isn't settled: at a charge of −1, a state that holds its hole may be missing. (−2/−3) isn't settled: at a charge of −2, a state that holds its hole may be missing. It isn't known whether the defect can turn positive.", "At a charge of −3, it has 4 B at 1.52 to 1.73 Å, and one B atom has moved 0.7 Å towards it.", "Formation energy, not settled: 10.14 eV with the Fermi level in mid-gap (16.54 eV or less at the valence-band top and 3.00 eV at the conduction-band bottom), under the conditions of growth that favour the defect most, with a chemical potential, counted from the element at 0 K, of −1.03 eV for N, in equilibrium with N₂ gas at 1000 K and 1 bar. Under the conditions that favour it least, it costs 1.76 eV more.", "At a charge of −1 and −2 at least one starting structure didn't settle, or rearranged the whole cell, and is left out. Not every starting structure settled in the search for a distortion that traps a hole at a charge of −3, so a lower state at a charge of −2 may have been missed.", "These further numbers aren't settled. States at a charge of −1 and −2 aren't counted, since the whole cell rearranged. If they are counted, then by r²SCAN+rVV10's own states, at −1, −2 and −3, (−1/−2) lies 0.54 eV below the conduction-band bottom, and (−2/−3) lies 1.70 eV inside the conduction band. A rearranged cell's energy may include the 0.60 eV that the perfect supercell gains too. The formation energy in mid-gap is then 4.22 eV, under the conditions of growth that favour the defect most.", "The remaining notes are on the crystal's structure and ground state.", "The crystal lies 14 meV per atom above another structure of this formula, a measured one (COD 9008997) in space group P6_3/mmc too but with its atoms arranged differently."]}, "run_times": {"this_property": ["Our DFT code, r²SCAN single point, 2 runs (4 atoms): 4 s (324 k-points) and 4 s (1,350 k-points) on 4 vCPUs (AMD EPYC).", "Our DFT code, r²SCAN single point with band energies, 4 runs (4 atoms): from 4 s (324 k-points, bands at 154 k-points) to 4 s (576 k-points, bands at 4 k-points) on 4 vCPUs (AMD EPYC), summing to 16 s.", "Our DFT code, HSE06 single point with band energies (4 atoms, 192 k-points, bands at 3 k-points): 6 s on 16 vCPUs (AMD EPYC).", "Our DFT code, r²SCAN DFPT Γ-point phonons, permittivity and Born charges with their ground state (4 atoms, 324 k-points, 324-point k-mesh for the density and further k-points of its own for the field's response): 9 s on 4 vCPUs (AMD EPYC).", "pydefect, finite-size charge corrections, 13 runs: 1 to 5 s each on 4 vCPUs (AMD EPYC), summing to 33 s.", "Its runs, timed or not, include those on the perfect crystal, and any on an element, but not those behind its hull of competing phases."]}}